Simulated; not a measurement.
{"formula": "BaVO3", "space_group": "Pm-3m", "property": "optical response and colour of a metal", "method": {"name": "r²SCAN+U (U = 1 eV on V)", "program": "dft", "known_error": "In our tests on 21 metals, its reflectance near 633 nm missed the measured one by 4 percentage points in the median, but by 19 to 28 in copper, TiN and AuAl₂, and in an earlier test by 38 in VN."}, "notes": ["The spectrum is that of independent particles, without local fields or spin–orbit coupling. The free electrons' damping isn't calculated, but taken as 0.1 eV. The transitions between bands are smeared by 0.1 eV, and their lifetimes, which would smooth peaks and dips, are left out.", "A reflectance is a flat surface's at normal incidence, and the colour is that of its mirror reflection in daylight. They and ε are means over polarisations. The film is free-standing and has that mean ε, and the sunlight is AM1.5G. The sphere is far smaller than the wavelength, and a value for a range is a mean over photon energy. The dip is the lowest clear local minimum from 390 to 750 nm, and its place is only rough.", "These are the figures of the magnetic order that is given, and can change much with that order. The plasma energy and colour can be far off if the moments are false.", "The lowest plasmon is taken as the first energy at which ε₁ rises through zero with an ε₂ under 2, or under 5 if that zero is sharp. The strongest peak of energy loss can lie far higher.", "The remaining notes are on the crystal's structure and ground state.", "A real form can lie above another if it is made at high pressure or temperature. DFT can also misrank two forms, as r²SCAN puts rutile above anatase, and hcp Co above bcc.", "r²SCAN+U can choose the wrong magnetic order, or give one to a crystal that really has none.", "A U can give moments to a compound with one d electron that really has none, as it does the metal SrVO₃, and VO₂, whose ions really pair."], "caution": "The crystal's structure or ground state is in some doubt; see the notes after the results.", "structure": {"cell": {"a": 3.939}, "sites": [["Ba", "1a", 0, 0, 0], ["V", "1b", 0.5, 0.5, 0.5], ["O", "3c", 0, 0.5, 0.5]], "relaxed_in": "r²SCAN+U (U = 1 eV on V)", "starting_structure": "a calculated one from the Materials Project"}, "values": {"unscreened_plasma_energy_of_free_electrons_eV": 3.1, "lowest_plasmon_eV": 1.24, "interband_onset_eV": null, "width_of_clear_window_above_plasmon_eV": 0.97, "reflectance_percent": {"450 nm": 27, "550 nm": 23, "633 nm": 16, "650 nm": 14}, "permittivity_at_633_nm": {"ε1": 5.3, "ε2": 0.26}, "dip_in_reflectance": {"wavelength_nm": 390, "reflectance_percent": 13}, "interband_ε2": {"0.5 eV": 0.5, "0.75 eV": 0.1, "1 eV": 0.03, "1.25 eV": 0.01, "1.5 eV": 0.04, "2 eV": 0.17, "3 eV": 4.0, "5 eV": 5.4}, "colour_CIELAB": {"L*": 54, "a*": -8, "b*": -8, "C*": 11}, "sunlight_absorbed_by_an_opaque_piece_percent": 69, "daylight_through_a_10_nm_film_percent": 76, "absorption_of_a_small_sphere_in_water_um2_per_um3": {"400 to 700 nm": 9.6, "700 to 1350 nm": 17}, "mean_interband_ε2_from_800_to_2500_nm": 0.08}, "ground_state": {"method": "r²SCAN+U", "program": "dft", "energy_above_hull_meV_per_atom": 94, "magnetic_order": "ferromagnetic"}, "notes_on_the_results": {"notes": ["With the transitions between bands, the lowest plasmon lies at 1.24 eV, where the mean ε₁ rises through zero and ε₂, with the free electrons' part, is 0.51.", "Up to 8 eV, the mean ε₂ of the transitions between bands has local peaks of 6.2 at 2.8 eV, 6.3 at 4.8 eV and 3.6 at 6.0 eV. It is already over 1 at 0.3 eV, the lowest energy that is looked at, so no onset is given. But it falls under 1 higher up. Counting only energies below 5 eV, it stays there longest from 0.41 eV, and that stretch ends at 2.21 eV. It stays under 1 from the plasmon up to 2.21 eV, which is a clear window of 0.97 eV.", "Between 0.5 and 5 eV, a small sphere of it in water absorbs with its most prominent peak at 1.01 eV, where its cross-section for each volume is 114 μm² per μm³ and ε is −3.5 + 0.95i. The sphere's plasmon needs ε₁ near −3.5 and a small ε₂.", "The remaining notes are on the crystal's structure and ground state.", "Another structure of this formula, one from the Materials Project in space group C2, lies 29 meV per atom below the crystal.", "The lowest calculated mixture of competing phases rests on the fitted energy of V, with which that metal's compounds are usually off by 0.1 eV for each of its atoms, and seldom by over 0.3. Alloys and other metal-rich compounds of V are left out in r²SCAN+U, and one of them might lower the mixture.", "The V ions lie on a symmetry axis and, by a rough count from the net moment, may have their d level partly filled, and no run started from a Jahn–Teller distortion that alternates from ion to ion. So r²SCAN+U could have missed a gap that needs such a distortion, or an order of the orbitals or charges.", "The crystal comes out as a metal with its U, which suits insulators: a U favours moments, and an order of charges or orbitals that would open a gap can be missed."]}, "run_times": {"this_property": ["r²SCAN+U single point with independent-particle optics (5 atoms, 1,458 k-points, 31 empty bands, spin-polarised): 12 min on 4 vCPUs (Intel Xeon)."]}}